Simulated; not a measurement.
{"formula": "TaVW", "space_group": "Imma", "property": "plasma frequency and Fermi velocity", "method": {"name": "r²SCAN", "program": "The DFT code and BoltzTraP2 26.3.1", "known_error": "In our tests on 28 metals, its plasma frequencies missed the measured ones by 13% in the median and were mostly too high, most of all in the magnets Fe and FeSn, at 1.7 and 2.6 times the measured."}, "notes": ["BoltzTraP2 interpolated the bands from 343 irreducible k-points. The sums over the Fermi surface are at 300 K, without spin–orbit coupling. The plasma frequency is Drude's, unscreened. All electrons are taken to have one mean free path λ, which isn't calculated. Correlations that make electrons heavier are left out."], "structure": {"cell": {"a": 5.106, "b": 5.2, "c": 7.267}, "sites": [["Ta", "4e", 0, 0.25, 0.6249], ["V", "4c", 0.25, 0.25, 0.25], ["W", "4a", 0, 0, 0]], "relaxed_in": "r²SCAN", "starting_structure": "a calculated one, made by putting other elements into a structure from the Materials Project or the Crystallography Open Database and relaxing it with the learned potential PET-OMat"}, "values": {"plasma_frequency_eV": 4.34, "rms_fermi_velocity_1e5_m_per_s": 5.11, "resistivity_times_mean_free_path_1e-16_ohm_m2": 15.0, "lowest_plasma_frequency_eV": 4.05, "highest_plasma_frequency_eV": 4.63, "resistivity_times_mean_free_path_along_best_axis_1e-16_ohm_m2": 14.1, "resistivity_times_mean_free_path_along_worst_axis_1e-16_ohm_m2": 15.6}, "ground_state": {"method": "r²SCAN", "program": "dft", "energy_above_hull_meV_per_atom": 12, "magnetic_order": "none"}, "notes_on_the_results": {"notes": ["The plasma frequency is 4.63 eV along b, 4.32 along c and 4.05 along a, with a root mean square of 4.34. On their own k-mesh, these sums have 0.44 states per eV and atom at the Fermi level.", "The resistivity times λ is 14.1 × 10⁻¹⁶ Ω m² along b, 15.4 along a and 15.6 along c, with a harmonic mean of 15.0."]}, "run_times": {"this_property": ["r²SCAN single point with band energies (6 atoms, 8×8×8 k-mesh, bands at 125 k-points): 15 s on 4 vCPUs (AMD EPYC).", "r²SCAN single point with band energies, 2 runs (6 atoms, 8×8×8 k-mesh): 9 s (bands at 343 k-points) and 12 s (bands at 320 k-points) on 16 vCPUs (AMD EPYC).", "BoltzTraP2, band interpolation and Boltzmann transport, 2 runs (6 atoms, 4 bands): 8 s (125 irreducible k-points) and 10 s (343 irreducible k-points) on 4 vCPUs (Intel Xeon).", "Together these used 7.8 vCPU-minutes."]}}